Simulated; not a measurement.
{"formula": "Sr2ZnBiP", "space_group": "P2_1/m", "property": "doping limits", "method": {"name": "r²SCAN+rVV10 supercells of the charged native defects, at one k-point, corrected for their size, and set against HSE06's band edges", "program": "VASP 6.6.1, with our DFT code for the band edges and the permittivity, and pydefect 0.10.1 for the correction", "known_error": "Where two crystals' limits differed by 0.75 eV or more, the one with the lower value had reached the higher measured carrier density in 26 of 26 p-type pairs, mostly against three oxides, and 36 of 47 n-type ones, and in wide gaps the limits can be too hopeful by 0.7 eV or more."}, "notes": ["The limits are from vacancies of Sr, Zn, Bi and P; interstitial Sr, Zn, Bi and P; the antisites P on Sr, P on Zn, Bi on Sr, Bi on Zn, Sr on P, Sr on Bi, Zn on P and Zn on Bi. Net charges are in brackets, with any spin. With its electrons paired, each is taken at its usual charges, or, if it has none, at growing charges of both signs, up to one that is too great for it, and beyond 4 only as far as its ions' full charges lead. Unpaired electrons are tried where one of those states has a level for them. A listed state needn't be the defect's stable one anywhere in the gap, and at a high charge may include carriers that the host traps beside it. The supercell has 50 atoms, and its images lie 11.2 Å apart. There, at one mean-value k-point, away from Γ, VASP relaxed 173 defect structures with PBEsol, and then, with r²SCAN+rVV10, each defect's best at each charge that it held. A relaxation stops, often at its first step in the second functional, once it is predicted to gain under 4 meV more in the first or 8 meV in the second, and that gain is counted. One that runs out of steps may have up to 50 meV left. The size correction (after Kumagai and Oba) uses a static permittivity of 13 to 20 by axis.", "A limit is the Fermi level at which the first of these native defects costs nothing, and says nothing of whether a dopant dissolves or is shallow.", "The remaining notes are on the crystal's structure and ground state.", "Without spin–orbit coupling, the gap in r²SCAN+rVV10 of a compound of Pb, Bi or Po can be far wider than the real one, as it is in PbTe and Bi₂Te₃.", "With spin–orbit coupling a gap in r²SCAN+rVV10 is usually too narrow, so it needn't be nearer the real one than the gap without."], "caution": "Some of these results are doubtful; see the notes after them.", "structure": {"cell": {"a": 7.585, "b": 4.484, "c": 9.378, "beta": 106.74}, "sites": [["Sr", "2e", 0.1946, 0.25, 0.3932], ["Sr", "2e", 0.2259, 0.25, 0.9733], ["Zn", "2e", 0.5191, 0.25, 0.74], ["Bi", "2e", 0.6938, 0.25, 0.3014], ["P", "2e", 0.8286, 0.25, 0.8235]], "relaxed_in": "r²SCAN+rVV10", "starting_structure": "a calculated one from the Alexandria database"}, "values": {"host_band_gap_eV": 0.84, "p_type_limit_above_valence_band_eV": -0.59, "n_type_limit_below_conduction_band_eV": -0.15, "growth_for_these_limits": "the only one that competing phases leave"}, "ground_state": {"method": "r²SCAN+rVV10", "program": "our DFT code", "energy_above_hull_meV_per_atom": 3, "magnetic_order": "none"}, "notes_on_the_results": {"notes": ["Aligned by the mean electrostatic potential, HSE06's valence-band top lies 0.18 eV below r²SCAN+rVV10's, and its conduction-band bottom 0.12 eV above r²SCAN+rVV10's, whose gap is 0.54 eV with the supercell's settings. These values leave out spin–orbit coupling, which narrows the ground state's gap by 0.14 eV. The chemical potentials are bounded by the crystal's competing phases, calculated in our DFT code with r²SCAN+rVV10 at 0 K. Any lower form of its own formula is ignored. These energies put the crystal 3 meV per atom above its competing phases of other formulas, which is within the functional's error, so it is taken as level with them, which narrows the chemical potentials' range or fixes them.", "p-type limit: −0.59 eV, counted from the valence-band top into the gap, and so inside the band. Only with the Fermi level there would interstitial Zn (2+) cost nothing. This is with chemical potentials, counted from the elements at 0 K, of −1.53 eV for Sr, −0.12 eV for Zn, −0.58 eV for Bi and −1.21 eV for P, in equilibrium with solid Sr₄Bi₃ (structure by analogy), solid Sr₄Zn₅₁ from the Materials Project, solid Sr₂ZnP₂ from Alexandria and solid SrZn₂P₂ from the Materials Project. The limit depends on how stable solid Sr₂ZnP₂ really is, for which only a predicted structure was used.", "In that growth, with the Fermi level at the valence-band top, the formation energies, in the order in which the donors would pin it, are 1.19 eV for interstitial Zn (2+), 1.99 eV for Zn on P (3+), 1.45 eV for the P vacancy (2+, spin 1/2), 0.89 eV for the P vacancy (+), 2.85 eV for the Bi vacancy (3+), 1.97 eV for Zn on P (2+, spin 1/2), 3.38 eV for Zn on Bi (3+), 3.49 eV for interstitial Bi (3+), 2.35 eV for interstitial Sr (2+), 3.56 eV for Sr on P (3+), 1.19 eV for interstitial Zn (+, spin 1/2), 2.39 eV for the Bi vacancy (2+, spin 1/2), 4.82 eV for Sr on Bi (4+, spin 1/2), 6.06 eV for Sr on Bi (5+), 3.64 eV for interstitial P (3+), 3.86 eV for Sr on Bi (3+), 2.76 eV for Zn on Bi (2+, spin 1/2), 2.87 eV for interstitial P (2+, spin 1/2), 3.10 eV for interstitial Bi (2+, spin 1/2), 1.72 eV for P on Zn (+), 1.80 eV for Bi on Zn (+), 3.62 eV for Sr on P (2+, spin 1/2), 1.84 eV for Bi on Sr (+), 3.70 eV for Sr on Bi (2+, spin 1/2), 2.08 eV for Zn on Bi (+, spin 1), 2.15 eV for the Bi vacancy (+), 2.19 eV for Zn on P (+), 2.22 eV for interstitial Bi (+), 2.29 eV for interstitial P (+), 3.18 eV for P on Sr (+) and 4.13 eV for Sr on Bi (+). Where a defect costs more at a greater charge, by these energies it never takes that charge with the Fermi level in the gap. Interstitial Zn (2+) has 1 P at 2.38 Å and 3 Bi at 2.90 to 3.16 Å.", "n-type limit: −0.15 eV, counted from the conduction-band bottom into the gap, and so inside the band. Only with the Fermi level there would the Zn vacancy (2−) cost nothing. By HSE06's edges that is too near the edge to tell whether n-type doping is hindered. This is in the same growth. The limit depends on how stable solid Sr₂ZnP₂ really is, for which only a predicted structure was used.", "In that growth, with the Fermi level at the conduction-band bottom, the formation energies, in the order in which the acceptors would pin it, are 0.30 eV for the Zn vacancy (2−), 1.25 eV for the Sr vacancy (2−), 2.10 eV for Zn on Bi (3−), 1.59 eV for Zn on Bi (2−, spin 1/2), 0.85 eV for the Zn vacancy (−, spin 1/2), 1.00 eV for interstitial P (−), 3.01 eV for P on Sr (3−), 3.05 eV for P on Sr (2−, spin 1/2), 1.74 eV for Zn on Bi (−), 1.78 eV for interstitial Bi (−), 1.86 eV for Bi on Sr (−), 2.55 eV for Zn on P (−), 2.61 eV for the Bi vacancy (−), 2.94 eV for P on Sr (−) and 4.59 eV for Sr on Bi (−). Where a defect costs more at a greater charge, by these energies it never takes that charge with the Fermi level in the gap. For Sr on P (−) there is only a rough estimate from PBEsol, by which it would pin the Fermi level later. Around the Zn vacancy (2−), its nearest P (at first 2.25 Å away) moves by under 0.05 Å on average, and its 2 nearest Bi (at first 2.73 Å away) move by under 0.05 Å on average.", "The P vacancy (3+), P on Sr (3+), P on Sr (2+), P on Zn (3+), P on Zn (2+), Bi on Sr (3+), Bi on Sr (2+), Bi on Zn (3+), Bi on Zn (2+), Sr on P (5+), Sr on P (4+), Zn on P (5+), Zn on P (4+), Zn on Bi (5+) and Zn on Bi (4+) are left out, since each doesn't hold that charge here, and takes electrons from the valence band or from distant atoms. Sr on P (+), the P vacancy (3−), the P vacancy (−), the P vacancy (2−), the Bi vacancy (3−), the Bi vacancy (2−), interstitial P (3−), interstitial P (2−), interstitial Bi (3−), interstitial Bi (2−), P on Sr (5−), P on Sr (4−), Bi on Sr (3−), Bi on Sr (2−), Sr on P (3−), Sr on P (2−), Sr on Bi (3−), Sr on Bi (2−), Zn on P (3−) and Zn on P (2−) are left out, since each doesn't hold that charge here, and gives electrons to the conduction band or to distant atoms. Whether a defect holds a charge was tested only in PBEsol or r²SCAN, so a state that is left out might be held with the Fermi level between r²SCAN's band edge and HSE06's. Both limits lie beyond r²SCAN's own band edges, so such a state could pin the Fermi level sooner. A hole or an electron in a wide orbital that is made of a band's own states is taken to move with that band's edge from r²SCAN to HSE06. The formation energies above include that change, which is 0.36 eV for interstitial P (3+), 0.18 eV for interstitial P (2+, spin 1/2), 0.18 eV for interstitial Bi (2+, spin 1/2), 0.24 eV for Sr on Bi (+), 0.36 eV for Sr on Bi (5+), 0.18 eV for Sr on Bi (4+, spin 1/2), 0.36 eV for Zn on Bi (3+), 0.36 eV for Zn on Bi (2+, spin 1/2), 0.24 eV for the Bi vacancy (−), 0.48 eV for Sr on Bi (−) and 0.24 eV for Zn on Bi (3−)."]}, "run_times": {"this_property": ["Our DFT code, r²SCAN single point, 2 runs (10 atoms): 10 s (36 k-points) and 22 s (120 k-points) on 4 vCPUs (AMD EPYC).", "Our DFT code, r²SCAN single point with band energies (10 atoms, 72 k-points, bands at 134 k-points): 13 s on 16 vCPUs (AMD EPYC).", "Our DFT code, r²SCAN single point with band energies, 2 runs (10 atoms, 72 k-points): 16 s (bands at 16 k-points) and 16 s (bands at 15 k-points) on 4 vCPUs (AMD EPYC).", "Our DFT code, HSE06 single point with band energies (10 atoms, 50 k-points, bands at 1 k-point): 1.7 min on 16 vCPUs (AMD EPYC).", "Our DFT code, r²SCAN single point with band energies (10 atoms, 72 k-points, bands at 4 k-points): 19 s on 4 vCPUs (Intel Xeon).", "Our DFT code, r²SCAN DFPT Γ-point phonons, permittivity and Born charges with their ground state (10 atoms, 120 k-points, further k-points of its own for the field's response): 1.9 min on 16 vCPUs (AMD EPYC).", "pydefect, finite-size charge corrections, 221 runs: 1 to 4 s each on 4 vCPUs, summing to 7.5 min.", "Its runs, timed or not, include those on the perfect crystal, and any on an element, but not those behind its hull of competing phases."]}}